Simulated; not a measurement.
{"formula": "Ce2Co15Al2", "space_group": "R-3m", "property": "magnetic ground state among collinear orders", "method": {"name": "r²SCAN", "program": "dft", "known_error": "On compounds of Ce, Yb and the actinides in our tests, it told rightly whether a magnet has a net moment or is an antiferromagnet in 29 of 41, and gave moments to 30 of 43 that have no magnetic order. Its competing phases and elements may have used any of our builds. Put on one zero, their energies agreed within 0.13 meV per atom in nine of ten, but about one magnetic run in fifty ended in another state."}, "notes": ["The moments are spins alone, and a site's is that within a sphere whose radius is about 0.4 of its atom's shortest bond.", "A label such as Co1 counts that element's sites, in the structure's order.", "Moments that are too large can reverse the polarisation's sign, as they do in iron.", "r²SCAN leaves the 4f electron of trivalent Ce at the Fermi level, which can make an insulator a metal. A partly filled 4f shell has several states in r²SCAN, and a calculation can end in one that is up to 0.1 eV per atom above the lowest. r²SCAN puts the magnetic metals Cr, Fe and Co too low in energy beside many of their compounds, so one that has been made can seem unstable, most of all where that element is among its competing phases.", "In our tests r²SCAN made most magnetic metals' net moments too large, a few by over half. A weak moment can be several times too large, and even a large one may not be real.", "The moment on Ce is the spin alone, without the orbital moment, which opposes the spin and is usually larger."], "caution": "Some of these results are doubtful; see the notes after them.", "values": {"magnetic_order": "ferrimagnetic", "kind_of_order_is_decided_in_this_method": true, "net_moment_μB_per_formula_unit": 21.7, "magnetisation_T": 1.02, "site_moments_μB": {"Ce": -0.83, "Co1": 1.76, "Co2": 1.83, "Co3": 1.7, "Al": -0.07}, "spin_polarisation_at_fermi_level_percent": -52, "list_of_orders": [{"order": "the ground state's order (spins opposed in none of the Co2–Co2 pairs at 2.36 Å, none of the Co1–Co2 pairs at 2.40 Å, none of the Co1–Co3 pairs at 2.42 Å and all of the Ce–Co3 pairs at 2.85 Å)", "energy_meV_per_magnetic_atom": 0}, {"order": "spins opposed in none of the Co2–Co2 pairs at 2.36 Å, half of the Co1–Co2 pairs at 2.40 Å, none of the Co1–Co3 pairs at 2.42 Å and all of the Ce–Co3 pairs at 2.85 Å (0.4 μB on only half of the Ce)", "energy_meV_per_magnetic_atom": 119}, {"order": "spins opposed in none of the Co2–Co2 pairs at 2.36 Å, none of the Co1–Co2 pairs at 2.40 Å, all of the Co1–Co3 pairs at 2.42 Å and all of the Ce–Co3 pairs at 2.85 Å (0.3 μB on Ce)", "energy_meV_per_magnetic_atom": 149}, {"order": "spins opposed in all of the Co2–Co2 pairs at 2.36 Å, half of the Co1–Co2 pairs at 2.40 Å, none of the Co1–Co3 pairs at 2.42 Å and all of the Ce–Co3 pairs at 2.85 Å (0.4 μB on Ce)", "energy_meV_per_magnetic_atom": 176}]}, "structure": {"cell": {"a": 8.33, "c": 12.33}, "sites": [["Ce", "6c", 0, 0, 0.3561], ["Co", "9d", 0.5, 0, 0.5], ["Co", "18f", 0.2829, 0, 0], ["Co", "18h", 0.1674, 0.8326, 0.1848], ["Al", "6c", 0, 0, 0.1052]], "relaxed_in": "r²SCAN", "starting_structure": "a calculated one from the Materials Project"}, "ground_state": {"method": "r²SCAN", "program": "dft", "energy_above_hull_meV_per_atom": 44}, "notes_on_the_results": {"notes": ["By their coarse meshes of k-points, the list's energies can be several meV off.", "The polarisation is averaged over about 0.1 eV, and is negative since it favours the minority spin.", "Spins are parallel out to 2.59 Å, and opposed in all of the Ce–Co3 pairs at 2.85 Å and in all of the Ce–Co2 pairs at 3.02 Å.", "This is the lowest state found from 81 collinear starts. The list's distances and energies, per Ce or Co atom, are from rougher runs with fewer k-points, on the structure relaxed from parallel spins. Some spins of a parallel start turned over by themselves, so there is no relaxed parallel state to compare with. The list leaves out further states, from +168 up."]}}